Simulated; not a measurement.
{"material": "amorphous Zr₄₉Y₃₁Hf₂₀ oxynitride with 11% N", "family": "amorphous high-κ oxides", "design": {"base": "Zr", "second": "Y", "second_percent": 31, "third": "Hf", "third_percent": 20, "fourth": null, "fourth_percent": 0, "nitrogen": 11}, "nominal_atomic_percent": {"Hf": 7.28, "N": 7.0, "O": 56.62, "Y": 11.28, "Zr": 17.83}, "method": "One cell of this glass, which learned potentials quenched from the melt and DFT then relaxed. One cell's values scatter about the glass's. Springs kept the hot anions from pairing. So fast a quench leaves more disorder than a real glass has, and the composition may really crystallise or unmix. VASP then calculated the cells in r²SCAN+rVV10 at one k-point, without spin. A cell counts as relaxed if no force is over 0.15 eV/Å. A learned potential proposes how the ions follow a strain or a field, and directions in which it slides are pinned. That can leave one cell's modulus a fifth too high. The moduli are Voigt's averages, an upper bound. Neighbours are counted within 1.32 times the cation's usual distance to its three nearest anions, and their means are over the cations. The mean bond length averages each kind of bond's median. The formation energy is from the elements' crystals and molecules, whose runs had their own cutoff and k-meshes, with no correction. The electrons' responses are plain r²SCAN's. The spectrum is of independent electrons on a finer mesh, with the empty bands raised by HSE06's shift. Tauc's line is fitted where α is 30,000 to 200,000 per cm, and no gap is given where it ends well below the cells' lowest transitions. The index is at 633 nm, from ε∞ in a finite field, with that spectrum's dispersion.", "check_against_measurements": {"summary": "Against measurements on dense films and bulk glasses of oxides and oxynitrides, this method's mean error, and its root-mean-square error in a change, were: density 1% low and 5% (45 cases); Young's modulus 18% low and 21% (29 cases); index 1% high and 3% (34 cases); dielectric constant κ 3% low and 37% (76 cases); Tauc gap 13% low and 23% (31 cases, and 1 with no value). Over amorphous materials of all sorts, they were 1% high and 2% for 50 bond lengths, and 1% high and 13% for 53 coordination numbers. No formation energy or thermal conductivity was compared.", "properties": {"density": {"bar": "met", "least_change_taken_as_resolved": "12%"}, "Young's modulus": {"bar": "missed, with an error in a change of 21% (23% among films), against a bar of 11% and 64% for predicting no change", "least_change_taken_as_resolved": "26%"}, "refractive index": {"bar": "missed, with an error in a change of 4.1% among films, against a bar of 3.5% and 19% for predicting no change", "least_change_taken_as_resolved": "7%"}, "dielectric constant κ": {"bar": "missed, with an error in a change of 37% (45% among films), against a bar of 15% and 90% for predicting no change", "least_change_taken_as_resolved": "57%"}, "Tauc gap": {"bar": "missed, with an error in a change of 23%, against a bar of 9% and 39% for predicting no change", "least_change_taken_as_resolved": "26%"}, "mean bond length": {"bar": "missed, with an error in a change of 2.7% among films, against a bar of 2% and 22% for predicting no change", "least_change_taken_as_resolved": "4%"}, "mean coordination number": {"bar": "missed, with an error in a change of 13% (15% among films), against a bar of 10% and 69% for predicting no change", "least_change_taken_as_resolved": "17%"}}}, "known_limit": "In the comparison with measurements, five of nine films with much La or Zr had a calculated κ of 1.6 to 1.8 times the measured one, though two of LaLuO₃ had a third too little. So a rise in κ that comes from adding either may not be real.", "atoms_in_the_cell": {"Hf": 7, "N": 7, "O": 56, "Y": 11, "Zr": 18}, "density_g_per_cm3": 5.854, "youngs_modulus_gpa": 138.64, "mean_coordination": 6.194, "mean_bond_length_angstrom": 2.183, "formation_energy_ev_per_atom": -3.493, "bulk_modulus_gpa": 128.666, "shear_modulus_gpa": 52.499, "failures": [], "structure_from_the_learned_potential": {"cubic_cell_side_angstrom": 11.134, "positions_angstrom": {"Hf": [[9.708, 8.579, 1.634], [4.0, 6.15, 11.045], [9.48, 6.175, 9.782], [4.4, 10.024, 0.347], [5.891, 5.084, 8.472], [1.541, 11.13, 5.875], [7.237, 0.502, 0.911]], "N": [[1.779, 7.232, 3.899], [3.318, 3.803, 5.02], [0.493, 9.934, 9.556], [10.648, 10.386, 6.153], [9.793, 2.393, 7.469], [2.142, 9.629, 7.235], [4.413, 6.327, 4.651]], "O": [[6.321, 3.504, 9.705], [8.196, 5.214, 8.437], [9.092, 1.861, 4.897], [0.996, 3.964, 7.006], [5.912, 2.268, 4.558], [2.678, 0.413, 11.082], [0.031, 7.192, 0.83], [1.309, 10.403, 3.9], [10.748, 4.505, 9.445], [2.257, 3.341, 9.304], [8.771, 7.455, 0.054], [2.537, 7.184, 9.944], [1.395, 1.177, 7.633], [9.171, 3.988, 2.83], [2.709, 6.272, 1.495], [6.915, 4.448, 3.997], [0.063, 9.931, 1.072], [4.028, 10.192, 2.373], [8.881, 7.674, 8.397], [5.291, 0.752, 0.292], [9.28, 5.014, 5.598], [7.731, 7.587, 5.117], [4.029, 5.532, 9.002], [5.062, 8.142, 7.385], [0.074, 7.183, 9.212], [7.679, 10.603, 5.74], [8.662, 4.413, 11.028], [0.886, 4.156, 1.687], [8.761, 10.17, 0.655], [5.17, 3.667, 7.182], [8.204, 1.203, 10.409], [6.749, 2.596, 1.571], [9.258, 10.52, 8.52], [10.427, 7.514, 6.375], [10.768, 1.775, 10.367], [4.522, 4.283, 0.472], [6.866, 0.104, 2.987], [8.959, 1.417, 2.073], [2.478, 9.096, 1.031], [6.383, 9.676, 0.331], [6.481, 5.848, 6.617], [6.149, 6.203, 10.355], [9.569, 9.655, 3.464], [0.6, 1.44, 2.089], [5.49, 9.12, 4.329], [3.22, 1.43, 2.627], [3.681, 9.497, 9.609], [2.286, 6.608, 7.059], [6.791, 5.919, 1.735], [3.868, 1.22, 8.715], [7.741, 8.193, 2.402], [4.75, 7.816, 0.834], [3.352, 0.811, 5.641], [10.215, 7.104, 3.113], [0.745, 4.74, 4.295], [0.647, 1.862, 4.924]], "Y": [[3.981, 2.304, 10.594], [0.045, 8.49, 4.618], [3.634, 7.911, 2.866], [8.314, 5.94, 3.396], [1.587, 5.464, 8.762], [4.739, 0.513, 3.945], [3.21, 2.587, 7.033], [1.887, 2.954, 3.359], [10.382, 0.573, 3.546], [8.452, 3.047, 9.25], [10.239, 3.062, 1.138]], "Zr": [[6.823, 7.695, 0.615], [8.603, 6.513, 6.709], [7.486, 9.613, 4.029], [2.407, 10.992, 8.97], [2.405, 5.709, 5.233], [2.0, 11.052, 1.907], [9.981, 11.016, 10.441], [1.133, 8.439, 10.853], [5.297, 4.242, 5.199], [0.843, 6.034, 2.441], [10.552, 3.425, 5.71], [7.67, 2.588, 3.475], [6.629, 4.314, 0.572], [10.575, 8.958, 7.929], [5.651, 7.531, 5.622], [0.383, 2.676, 8.681], [3.256, 8.139, 8.055], [9.139, 0.443, 6.695]]}}, "structure_relaxed_by_dft": {"cubic_cell_side_angstrom": 11.132, "positions_angstrom": {"Hf": [[9.703, 8.572, 1.633], [4.003, 6.143, 11.047], [9.491, 6.185, 9.788], [4.4, 10.024, 0.346], [5.9, 5.078, 8.477], [1.531, 0.004, 5.869], [7.236, 0.492, 0.908]], "N": [[1.778, 7.228, 3.894], [3.315, 3.815, 5.018], [0.486, 9.923, 9.572], [10.635, 10.392, 6.136], [9.777, 2.406, 7.455], [2.113, 9.63, 7.237], [4.4, 6.336, 4.654]], "O": [[6.319, 3.5, 9.712], [8.183, 5.228, 8.448], [9.09, 1.867, 4.893], [0.978, 3.971, 6.991], [5.909, 2.264, 4.566], [2.686, 0.416, 11.078], [0.012, 7.168, 0.82], [1.306, 10.391, 3.892], [10.734, 4.506, 9.436], [2.26, 3.326, 9.286], [8.765, 7.453, 0.055], [2.551, 7.175, 9.942], [1.395, 1.169, 7.635], [9.199, 3.978, 2.856], [2.697, 6.278, 1.478], [6.905, 4.441, 3.978], [0.066, 9.914, 1.074], [4.036, 10.192, 2.364], [8.892, 7.683, 8.41], [5.298, 0.754, 0.269], [9.268, 5.038, 5.585], [7.73, 7.595, 5.105], [4.029, 5.495, 9.018], [5.055, 8.192, 7.379], [0.088, 7.185, 9.219], [7.664, 10.607, 5.721], [8.667, 4.427, 11.043], [0.898, 4.147, 1.679], [8.762, 10.169, 0.658], [5.184, 3.668, 7.18], [8.225, 1.221, 10.432], [6.754, 2.591, 1.567], [9.266, 10.53, 8.521], [10.435, 7.511, 6.389], [10.781, 1.786, 10.347], [4.523, 4.275, 0.489], [6.873, 0.115, 2.983], [8.961, 1.41, 2.076], [2.49, 9.101, 1.026], [6.387, 9.68, 0.341], [6.477, 5.869, 6.626], [6.137, 6.194, 10.354], [9.564, 9.65, 3.458], [0.597, 1.435, 2.091], [5.479, 9.119, 4.316], [3.227, 1.417, 2.633], [3.66, 9.493, 9.609], [2.302, 6.598, 7.061], [6.775, 5.922, 1.737], [3.87, 1.203, 8.705], [7.743, 8.193, 2.393], [4.745, 7.823, 0.824], [3.35, 0.808, 5.641], [10.215, 7.1, 3.113], [0.738, 4.731, 4.282], [0.65, 1.864, 4.916]], "Y": [[4.001, 2.309, 10.579], [0.04, 8.481, 4.626], [3.647, 7.91, 2.874], [8.31, 5.934, 3.409], [1.598, 5.45, 8.764], [4.748, 0.501, 3.955], [3.226, 2.571, 7.036], [1.898, 2.945, 3.351], [10.376, 0.563, 3.552], [8.466, 3.058, 9.257], [10.244, 3.049, 1.144]], "Zr": [[6.817, 7.695, 0.611], [8.596, 6.525, 6.719], [7.488, 9.603, 4.022], [2.393, 10.996, 8.986], [2.394, 5.708, 5.238], [2.0, 11.037, 1.915], [9.986, 11.026, 10.45], [1.14, 8.413, 10.862], [5.306, 4.242, 5.198], [0.837, 6.026, 2.441], [10.536, 3.44, 5.67], [7.666, 2.573, 3.47], [6.626, 4.311, 0.578], [10.587, 8.968, 7.937], [5.645, 7.543, 5.627], [0.375, 2.684, 8.658], [3.251, 8.147, 8.052], [9.119, 0.44, 6.703]]}}, "run_times": ["melt and quench on the learned potential PET-MAD-S 1.6 (with VASP's single points, to correct its pressure), 6 runs (99 atoms): 6,630 to 11,211 s each on 4 vCPUs (AMD EPYC).", "r²SCAN+rVV10 relaxation in VASP, 6 runs (99 atoms): 429 to 625 s each on 16 vCPUs (AMD EPYC, Intel Xeon).", "r²SCAN response to a field in VASP, 4 runs (99 atoms): 1,592 to 2,504 s each on 16 vCPUs (AMD EPYC, Intel Xeon).", "r²SCAN+rVV10 force constants in VASP, 4 runs (99 atoms): 523 to 747 s each on 16 vCPUs (AMD EPYC).", "r²SCAN+rVV10 elastic constants in VASP, 6 runs (99 atoms): 1,106 to 1,250 s each on 16 vCPUs (AMD EPYC).", "HSE06 levels in VASP, 4 runs (99 atoms): 286 to 397 s each on 16 vCPUs (AMD EPYC).", "r²SCAN optical spectrum in VASP, 4 runs (99 atoms): 578 to 1,502 s each on 16 vCPUs (AMD EPYC, Intel Xeon)."]}